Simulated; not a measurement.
{"material": "amorphous GeO₂", "defect": "Al in place of Ge", "method": "These results are calculated by density functional theory, in the hybrid HSE06 unless a key names another functional. The film is modelled by 6 periodic cells, with no surface, which were chosen from 11 for a low energy and a wide gap. First the learned potential PET-MAD-S 1.6 quenched them from the melt at about 60 K/ps, with springs to keep hot anions from pairing. r²SCAN then aged each by keeping whichever of over 100 local disturbances lowered it, and r²SCAN+rVV10 relaxed it to zero stress. Plain r²SCAN then relaxed its atoms once more. Each site is a random Ge atom of a cell. The film only relaxes about the defect, and isn't melted or annealed with it, so an impurity that was there during growth may be bonded otherwise. Our plane-wave PAW DFT code relaxed each charge at fixed volume and spin, first in r²SCAN (500 eV) from distorted starts and from the neighbouring charges' structures, and then in HSE06 (450 eV) from the best of those, at the k-point (¼, ¼, ¼), with Γ too for the band edges. Spin–orbit coupling and zero-point motion are left out. Charged cells have Kumagai and Oba's correction, and vertical levels that of Gake et al., both in our own code, with the film's dielectric constants from perturbation theory in r²SCAN, at Γ in one to three of its cells.", "known_error": "In our tests, mostly on vacancies, H and main-group guests in oxides and nitrides, a site's thermodynamic level in HSE06 moved by 0.05 eV in VASP at the same structures (root mean square), by 0.2 in a cell four times as large, and by 0.2 with 60% more starts, which moved a mean of six sites by 0.1. Most hardly moved, and a few by 1 eV or more. Those starts moved HSE06's vertical levels by 0.4 eV, and formation energies in both HSE06 and r²SCAN by 0.2, apart from two sites in Si₃N₄. Where we compared them, HSE06's gaps of such cells lay from about 1.5 eV under measured ones (SiO₂ and AlN) to about 1 over (Nb₂O₅), so whether a level near an edge is in a real film's gap isn't settled.", "check_against_measurements": "In HSE06, eleven vertical levels in amorphous oxides were 0.9 eV from measured absorption, photoemission and detrapping energies (root mean square), which misses our bar of 0.6, though an absorption also has the attraction that these leave out. The error in a change was 1.2 eV, against 2.1 for predicting none. HSE06's thermodynamic levels in two silicate glasses failed against redox potentials in melts: under 80% of pairs were in order, and changes were worse than predicting none. A melt compensates each charge and these cells don't, and the errors follow the defect's charge, by about 1 eV for each unit.", "definitions": "A level is the Fermi level at which two relaxed charges are equal in energy, whatever barrier lies between them. A vertical level keeps the atoms of its first charge, and has no attraction between electron and hole. Each method's edges are its own highest filled and lowest empty levels of the same cell with nothing added. They can be tail states, and they and the film's own traps can lie on the miscoordinated atoms that a fast quench leaves. U is the level at which a charge gains an electron less that at which it loses one. It is given only at sites where every carrier is on or beside the defect, and the spin on the Al changes in both steps with no bond between anions made or broken, so its mean needn't be the difference of the mean levels. A carrier counts as spread if under about half of it lies in a sphere of 15 atoms' volume. So small a cell can't hold a shallow, hydrogen-like state. A state with no unpaired electron is spin-restricted. Each method has its own state of each charge, which is the lowest that it found, except that one with a spread carrier has to be 0.7 eV lower to count, and one with a carrier trapped elsewhere 0.5 eV. Charges that weren't tried can be lower, as the film itself can trap further carriers. A bond is any contact within 0.45 Å of the covalent radii's sum that no third atom bridges at over 80°. Formation energies have the Fermi level at the method's own valence edge, and exchange atoms with fcc Al and Ge. They leave out what the glass itself gained, where undoing the defect shows a gain. If the Al held all the change, its formal valence would be the charge plus 4.", "charges_tried": ["0", "−1"], "sites": 6, "levels": [{"charges": "0/−1", "above_valence_edge_in_hse06_ev": {"mean": 1.58, "standard_deviation": 0.17, "sites": 6}, "below_conduction_edge_in_hse06_ev": {"mean": 3.65, "standard_deviation": 0.13, "sites": 6}, "above_valence_edge_by_site_in_hse06_ev": [1.63, 1.86, 1.44, 1.36, 1.56, 1.61], "above_valence_edge_in_r2scan_ev": {"mean": 0.84, "standard_deviation": 0.17, "sites": 6}, "notes_on_hse06": ["At all 6 sites the spin changes on the atoms beside the Al, and hardly on the Al itself."]}], "vertical_levels": [{"from_charge": "0", "to_charge": "−1", "above_valence_edge_in_hse06_ev": {"mean": 3.26, "standard_deviation": 0.23, "sites": 6}, "below_conduction_edge_in_hse06_ev": {"mean": 1.96, "standard_deviation": 0.21, "sites": 6}, "above_valence_edge_by_site_in_hse06_ev": [3.26, 3.6, 3.24, 2.94, 3.13, 3.41]}, {"from_charge": "−1", "to_charge": "0", "above_valence_edge_in_hse06_ev": {"mean": 0.48, "standard_deviation": 0.13, "sites": 6}, "below_conduction_edge_in_hse06_ev": {"mean": 4.75, "standard_deviation": 0.08, "sites": 6}, "above_valence_edge_by_site_in_hse06_ev": [0.57, 0.66, 0.39, 0.31, 0.51, 0.44]}], "states_in_hse06": [{"charge": "0", "sites_by_where_its_carriers_lie": {"on or beside the defect": 6}, "sites_where_it_is_the_lowest_of_the_charges_tried_somewhere_in_the_gap": 6, "sites_by_unpaired_electrons": {"1": 6}, "sites_by_element_with_most_spin": {"O": 6}, "spin_on_the_added_Al_where_the_state_has_unpaired_electrons": {"mean": -0.01, "standard_deviation": 0.0, "sites": 6}, "bonds_of_the_added_Al": {"O": {"mean_number": 4.0, "mean_length_angstrom": 1.75}}, "formation_energy_in_r2scan_ev": {"mean": -1.22, "standard_deviation": 0.11, "sites": 6}}, {"charge": "−1", "sites_where_it_is_the_lowest_of_the_charges_tried_somewhere_in_the_gap": 6, "sites_by_unpaired_electrons": {"0": 6}, "bonds_of_the_added_Al": {"O": {"mean_number": 4.0, "mean_length_angstrom": 1.75}}, "formation_energy_in_r2scan_ev": {"mean": -0.38, "standard_deviation": 0.11, "sites": 6}}], "film": {"cells": 6, "atoms_in_a_cell": {"Ge": 36, "O": 72}, "atoms_of_all_its_cells_by_number_of_bonds_in_r2scan": {"Ge": {"4": 215, "5": 1}, "O": {"2": 431, "3": 1}}, "density_in_r2scan_rvv10_g_per_cm3": 3.62, "static_dielectric_constant_in_r2scan": 5.36, "electronic_dielectric_constant_in_r2scan": 2.6, "gap_in_hse06_ev": 5.22, "gap_in_r2scan_ev": 3.94, "cells_found_to_trap_one_hole_stably_with_nothing_added_in_hse06": "6 of 6", "level_of_that_hole_above_valence_edge_in_hse06_ev": {"mean": 0.5, "standard_deviation": 0.11, "sites": 6}, "cells_found_to_trap_one_electron_stably_with_nothing_added_in_hse06": "1 of 6"}, "run_times": ["a batch of r²SCAN relaxations in our DFT code, 46 runs (108 atoms): 17 to 1,200 s each on 16 vCPUs (AMD EPYC).", "a batch of r²SCAN single points in our DFT code, 6 runs (108 atoms): 11 to 20 s each on 16 vCPUs (AMD EPYC).", "a batch of HSE06 relaxations in our DFT code, 24 runs (108 atoms): 71 to 5,702 s each on 16 vCPUs (AMD EPYC, Intel Xeon).", "a batch of HSE06 single points in our DFT code, 12 runs (108 atoms): 38 to 703 s each on 16 vCPUs (AMD EPYC)."]}